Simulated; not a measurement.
{"formula": "Y(CO3)F", "space_group": "P-62m", "property": "second-order optical susceptibility", "method": {"name": "r²SCAN perturbation theory to third order, for the electrons at low frequency with the ions held", "program": "The DFT code, with our own scripts for the figures over directions", "known_error": "In our tests on 17 crystals with gaps over 1.5 eV in r²SCAN, a main entry was typically 15% from the one measured with infrared light and at worst 3 times it, in NaNO₂, and small entries were far rougher."}, "notes": ["The response has local fields but no excitons, and keeps r²SCAN's own gap, which is about 5.4 eV on its k-mesh, though a mesh can miss the band edges.", "d is half of χ⁽²⁾, in Voigt's notation with x along a and z along c. Symmetry, and Kleinman's at low frequency, gives the entries that aren't listed, and all change sign in the inverted crystal.", "A powder's d is Kurtz and Perry's root mean square over orientations, which ignores phase matching. The largest d is a size, without its sign.", "Miller's ratio is the powder's d over the cube of the mean linear susceptibility.", "The remaining notes are on the crystal's structure and ground state.", "The gap in r²SCAN is typically 20 to 30% too narrow, by our tests."], "caution": "Some of these results are doubtful; see the notes after them.", "structure": {"cell": {"a": 6.873, "c": 4.757}, "sites": [["Y", "3f", 0.3229, 0, 0], ["C", "3g", 0.6036, 0, 0.5], ["O", "3g", 0.4162, 0, 0.5], ["O", "6i", 0.6916, 0, 0.2641], ["F", "1a", 0, 0, 0], ["F", "2c", "1/3", "2/3", 0]], "relaxed_in": "r²SCAN", "starting_structure": "a guess, made by putting other elements into another crystal's structure, and relaxing or resizing it with learned potentials"}, "values": {"powder_d_pm_per_V": 0.4, "largest_d_with_pump_and_harmonic_polarised_alike_pm_per_V": 0.58, "light_polarised_for_that_d": "along a", "d_pm_per_V": {"d11": 0.58}, "refractive_indices_for_light_polarised": {"across c": 1.714, "along c": 1.825}, "miller_ratio_pm_per_V": 0.045}, "ground_state": {"method": "r²SCAN", "program": "dft", "energy_above_hull_meV_per_atom": 44, "magnetic_order": "none"}, "notes_on_the_results": {"notes": ["A vibration at Γ is imaginary, at 78i cm⁻¹, so in r²SCAN the crystal would distort, unless zero-point motion or heat holds it. The values are for the structure as it stands.", "The remaining notes are on the crystal's structure and ground state.", "The crystal lies 44 meV per atom above another structure of this formula, one from our own calculations in space group P-62c."]}, "run_times": {"this_property": ["r²SCAN DFPT Raman tensors and χ⁽²⁾ with their ground state (18 atoms, 36 k-points, further k-points of its own for the field's response): 45 s on 16 vCPUs (Intel Xeon)."]}}